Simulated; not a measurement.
{"what": "Decomposition of ZrF3 in the gas", "formula": "ZrF3", "about": "The first step by which one uncharged molecule falls into two, in the gas, which competes with atomic layer deposition. Routes of several steps, chains of radicals, reactions between molecules and those on surfaces weren't searched, and any of them can be far faster. The molecule is a precursor, a co-reactant or a possible by-product of a cycle that deposits a conductor, and may never have been made. Formulas show which atoms are joined, and no multiple bonds.", "method": {"program": "The DFT code, in Gaussian basis sets, with all electrons and scalar relativity (X2C), but for the values that are marked as in plane waves.", "search": "The learned potential OrbMol-v2 searched each species' shapes, conformers and spins. It also ranked the breaking of every bond outside a ring, and the usual eliminations, in which an atom or group moves through a ring of up to six to another that then leaves. It sought the saddles of up to six with low products. DFT followed the loss of each ligand from a metal, and what the potential found likeliest of the rest. Retro-ene steps, those that break two bonds of a ring, and most within one alkyl group weren't searched.", "structures": "The lowest few forms of each low spin, and the saddles, were relaxed in PBE0-D3(BJ), which also gave the harmonic vibrations. That used x2c-TZVPPall on C and H, and the energies' basis on other atoms.", "energies": "Single points on those structures, each with a search for lower electronic states, in x2c-TZVPPall (quadruple zeta from K on) with added diffuse functions, and with no counterpoise correction. Open shells are unrestricted, and so is a singlet where that lowers it. Each species has the spin that is lowest in ωB97M-V, which is the main method, and a saddle has the molecule's. ωB97M(2) is a double hybrid, which can fail badly for a partly filled d shell.", "CCSD(T)": "On restricted Hartree–Fock orbitals, in x2c-TZVPPall, plus MP2's change on going to x2c-QZVPPall with added diffuse functions. Hf to Hg instead have cc-pwCVTZ-PP and cc-pwCVQZ-PP, with core potentials. The valence is correlated, with any shells just under it. It isn't extrapolated to a complete basis.", "plane_waves": "Four functionals that are used on metals' surfaces are shown for comparison, and enter no rate. They are PAW single points on the same structures and spins, with 10 Å or more between periodic images, and cutoffs centred on 510 or 570 eV. RPBE has no dispersion, and optB88-vdW is close kin to rev-vdW-DF2, so their agreement shows little.", "thermal_terms": "An ideal gas of rigid rotors with unscaled harmonic vibrations, in one conformer. The entropy of modes under about 100 cm⁻¹ is damped by Grimme's formula. All the methods share these terms, and the spin–orbit shift.", "charges_and_bond_orders": "Intrinsic charges come from the DFT code's own form of intrinsic atomic orbitals, and bond orders are Wiberg–Mayer indices in similar orbitals.", "rates": "A channel with a saddle has transition-state theory's rate, with no tunnelling. One without is a rough ceiling, as no path was calculated: the equilibrium constant, times the rate at which its products would rejoin at every collision of hard spheres 5 Å across. That ceiling and kT/h cap every channel. A barrier to rejoining, a change of spin or the need to line up can make the real rate lower by powers of ten. Each is then slowed to 100 Pa of N2 by Lindemann and Hinshelwood's formula, with strong collisions and harmonic states. They're forward rates alone, and an error of 10 kJ/mol changes one 8-fold at 300 °C. The shared entropies' error can be tenfold too, and isn't in the spread."}, "check_against_measurements": "On 30 measured transition metals' bond enthalpies (nearly all to F, Cl or methyl, and none of them to Zr or Hf), ωB97M-V is off by a mean of 18 kJ/mol (4.8%), and passes the marks that were set beforehand. Those had too few cases like this molecule's fastest channel to check it. Against 5 measured rates of silanes' and aluminium alkyls' eliminations at high pressure, the rates were off by a mean factor of 18.1 in ωB97M-V, 19.8 in PBE0-D3(BJ) and 86.0 in r²SCAN-D4. As free-energy barriers, in ωB97M-V, 8 differences between them of over 0.2 eV (0.68 on average) were 29% off, and 100% had the right sign. So ωB97M-V missed our pass mark (tenfold, with differences under 50% off and 85% right in sign). No transition metal's rate was checked, nor the slowing at low pressure.", "searched": {"starts_of_the_molecule": 20, "channels_ranked_by_the_learned_potential": 2, "saddles_sought": 0, "saddles_that_it_found": 0}, "doubts": ["Some of these results are doubtful; see the notes after them."], "channels": [{"reaction": "ZrF3 → ZrF2 + F", "how": "a ligand leaves the metal", "products_less_the_molecule": {"enthalpy_at_298_K_kJ_per_mol": {"ωB97M-V": 673.8, "PBE0-D3(BJ)": 657.8, "r²SCAN-D4": 670.2, "ωB97M(2)": 671.5, "CCSD(T)": 673.7}, "agreement": "They agree on its sign, and span 16 kJ/mol, or 2% of ωB97M-V's.", "the_same_in_plane_waves": {"rev-vdW-DF2": 698.6, "r²SCAN+rVV10": 672.6, "optB88-vdW": 692.6, "RPBE": 661.0}, "spin–orbit_shift_within_those_kJ_per_mol (self-consistent two-component PBE0's)": -1.9, "PBE0-D3(BJ)_entropy_at_298_K_and_1_bar_J_per_mol_K": 136}, "ceiling_on_the_forward_rate_at_300_°C": {"log10_per_s_in_100_Pa_of_N2": {"ωB97M-V": -46.7, "PBE0-D3(BJ)": -45.3, "r²SCAN-D4": -46.4, "ωB97M(2)": -46.5, "CCSD(T)": -46.7}, "in_ωB97M-V": {"at_high_pressure": {"log10_per_s": -44.3, "Arrhenius_energy_kJ_per_mol": 674, "log10_of_the_prefactor_per_s": 17.1}, "log10_of_the_share_of_10_Pa_of_this_reactant_that_this_step_alone_would_split_at_equilibrium": -25.1}}}], "these_channels_together": {"conditions": "10 Pa of the vapour in 100 Pa of N2. In ωB97M-V at 300 °C the fastest is ZrF3 → ZrF2 + F, which has only a ceiling. It's for single molecules, with no oligomer counted.", "fastest_of_them_at_300_°C": "the same in every method", "log10_of_the_ceiling_on_the_forward_rate_per_s": {"100 °C": {"ωB97M-V": -79.0, "PBE0-D3(BJ)": -76.8, "r²SCAN-D4": -78.5, "ωB97M(2)": -78.7, "CCSD(T)": -79.0}, "200 °C": {"ωB97M-V": -59.4, "PBE0-D3(BJ)": -57.7, "r²SCAN-D4": -59.0, "ωB97M(2)": -59.2, "CCSD(T)": -59.4}, "300 °C": {"ωB97M-V": -46.7, "PBE0-D3(BJ)": -45.3, "r²SCAN-D4": -46.4, "ωB97M(2)": -46.5, "CCSD(T)": -46.7}, "400 °C": {"ωB97M-V": -37.9, "PBE0-D3(BJ)": -36.7, "r²SCAN-D4": -37.6, "ωB97M(2)": -37.7, "CCSD(T)": -37.9}}, "spread_across_methods_in_powers_of_ten": {"100 °C": 2.2, "200 °C": 1.7, "300 °C": 1.4, "400 °C": 1.2}, "°C_at_which_the_ceiling_on_the_forward_rate_reaches_0.01_per_s": {"ωB97M-V": "over 800", "PBE0-D3(BJ)": "over 800", "r²SCAN-D4": "over 800", "ωB97M(2)": "over 800", "CCSD(T)": "over 800"}, "°C_at_which_ZrF3 → ZrF2 + F_alone_would_split_1%_of_10_Pa_of_its_reactant_at_equilibrium": {"ωB97M-V": "over 800", "PBE0-D3(BJ)": "over 800", "r²SCAN-D4": "over 800", "ωB97M(2)": "over 800", "CCSD(T)": "over 800"}}, "species": [{"species": "ZrF3", "spin_in_ωB97M-V": "doublet", "spins_relaxed_in_DFT": ["doublet"], "in_PBE0-D3(BJ)": {"ligands": [{"ligand": "F", "count": 3, "distances_Å": {"Zr–F": [1.9]}, "summed_bond_order": 0.84, "intrinsic_charge_e": -0.51}], "centre's_charge_e": {"intrinsic": 1.52, "Bader": 2.18}, "dipole_moment_D": 0.0, "highest_filled_level_eV": -5.88, "orbital_gap_eV": 3.57, "zero_point_energy_kJ_per_mol": 14.1, "entropy_at_298_K_J_per_mol_K": 312, "atoms_Å": "Zr 0.000 0.000 0.000; F 0.527 1.354 1.225; F -1.794 -0.073 -0.623; F 1.268 -1.280 -0.603"}}, {"species": "ZrF2", "spin_in_ωB97M-V": "triplet", "spins_relaxed_in_DFT": ["singlet", "triplet"], "other_low_spins'_electronic_energies_over_it_kJ_per_mol": {"broken-symmetry singlet": {"ωB97M-V": 8.3, "PBE0-D3(BJ)": 15.5, "r²SCAN-D4": 12.7, "ωB97M(2)": 13.1}}, "in_PBE0-D3(BJ)": {"ligands": [{"ligand": "F", "count": 2, "distances_Å": {"Zr–F": [1.905]}, "summed_bond_order": 0.85, "intrinsic_charge_e": -0.52}], "centre's_charge_e": {"intrinsic": 1.03, "Bader": 1.48}, "atoms_Å": "Zr 0.000 0.000 0.000; F 0.225 1.467 1.195; F 1.235 -1.127 -0.913"}}, {"species": "F", "spin_in_ωB97M-V": "doublet"}], "relaxed_again_in_plane_waves": {"method": "From the same search, relaxed in rev-vdW-DF2 with the spin held, and with vibrations by finite differences. Its entropy is harmonic, at 1 bar, with softer modes raised to 50 cm⁻¹.", "species": [{"species": "ZrF3", "in_rev-vdW-DF2": {"spin": "doublet", "entropy_at_298_K_J_per_mol_K": 318, "wavenumbers_cm⁻¹_(imaginary_as_negative)": "54 155 155 620 654 655"}}]}, "notes_on_the_results": {"doubts": ["In ωB97M-V the broken-symmetry singlet of ZrF2 is only 8 kJ/mol higher, which is too little to be sure of its spin."]}, "run_times": ["search over shapes, conformers and spins, with the learned potential OrbMol-v2, 2 runs (3 to 4 atoms): 11 to 19 s each on 4 vCPUs (AMD EPYC, Intel Xeon).", "rev-vdW-DF2 relaxations and vibrations in plane waves, in the DFT code (4 atoms): 833 s on 8 vCPUs (AMD EPYC).", "single points in four functionals in plane waves, in the DFT code, 4 runs (1 to 4 atoms): 52 to 163 s each on 8 vCPUs (AMD EPYC, Intel Xeon).", "PBE0-D3(BJ) relaxations and vibrations, in the DFT code, 3 runs (1 to 4 atoms): 5 to 299 s each on 4 vCPUs (AMD EPYC).", "single points in four functionals, with PBE0's charges and bond orders, in the DFT code, 4 runs (1 to 4 atoms): 7 to 77 s each on 4 vCPUs (AMD EPYC).", "survey of the ways to fall apart, with the learned potential OrbMol-v2 (4 atoms): 19 s on 4 vCPUs (Intel Xeon).", "PBE0 single points without and with spin–orbit coupling, in the DFT code, 3 runs (2 to 4 atoms): 4 to 15 s each on 4 vCPUs (AMD EPYC).", "CCSD(T) in a triple-zeta basis, and MP2 in a quadruple-zeta one, in the DFT code (4 atoms): 443 s on 8 vCPUs (Intel Xeon).", "CCSD(T) in a triple-zeta basis, and MP2 in a quadruple-zeta one, in the DFT code, 2 runs (1 to 3 atoms): 4 to 38 s each on 4 vCPUs (AMD EPYC)."]}